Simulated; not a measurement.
{"formula": "Fe2TiGa", "space_group": "Fm-3m", "property": "surface energy and work function", "of": {"face": "(1 0 0)", "terminations": ["TiGa, with 2 Fe at 1.49 Å beneath it as cut", "2 Fe, with TiGa at 1.49 Å beneath it as cut"]}, "method": {"name": "r²SCAN on a slab", "program": "dft", "known_error": "In our r²SCAN tests on four faces of Fe and Ni, work functions were 0.25 to 1.0 eV too low, and Fe's mean surface energy matched measurement; other magnets' are untested."}, "notes": ["The slab was started in the crystal's magnetic order, and no other was tried at the face.", "The surface stress is rough: in our test on one face of a metal, it went from 0.8 to 1.9 N/m with the mesh and the thickness.", "The moments are sizes, for each element's outermost atoms, however deep those lie. Each is within a sphere whose radius is about 0.4 of its atom's shortest bond, so a change in that bond at the face changes the value by that alone.", "The cut breaks 22.5 Fe–Ga (2.58 Å), 22.5 Fe–Ti (2.58 Å), 11.3 Fe–Fe (2.98 Å) and 11.3 Ti–Ga (2.98 Å) bonds per nm², for the two new faces together.", "The slab's two sides differ, so its energy and stress are their means, and any pair of numbers is in the order of the terminations.", "The slab is bare and stoichiometric. A learned potential (PET-OMat) chose its cut and starting positions, from which r²SCAN relaxed it, with its middle held. A reconstruction may have been missed, and no other thickness was tried.", "The remaining notes are on the crystal's structure and ground state.", "r²SCAN puts the magnetic metals Cr, Fe and Co too low in energy beside many of their compounds, so one that has been made can seem unstable, most of all where that element is among its competing phases.", "r²SCAN can give a metal moments that are too large, or that the real one lacks, and can choose the wrong order."], "caution": "The crystal's structure or ground state is in some doubt; see the notes after the results.", "structure": {"cell": {"a": 5.962}, "sites": [["Fe", "8c", 0.25, 0.25, 0.25], ["Ti", "4a", 0, 0, 0], ["Ga", "4b", 0.5, 0.5, 0.5]], "relaxed_in": "r²SCAN", "starting_structure": "a measured one from the Crystallography Open Database", "slab": {"atoms": 16, "thickness_A": 11.9, "surface_cell": {"a": 4.22, "b": 4.22, "gamma": 90.0}}}, "values": {"mean_surface_energy_J_per_m2": 1.93, "work_function_eV": [3.5, 3.82], "mean_tensile_surface_stress_averaged_over_directions_N_per_m": 2.7, "outer_atoms_move_out_from_slab_middle_A": [{"Ti": -0.1, "Ga": -0.12}, {"Fe": 0.02}], "moment_within_spheres_of_topmost_atoms_μB": [{"Ti": 1.02, "Fe": 2.3}, {"Ti": 0.94, "Fe": 3.09}], "their_moment_within_spheres_in_the_crystal_μB": [{"Ti": 0.93, "Fe": 2.56}, {"Ti": 0.93, "Fe": 2.56}]}, "ground_state": {"method": "r²SCAN", "program": "dft", "energy_above_hull_meV_per_atom": 103, "magnetic_order": "ferrimagnetic"}, "notes_on_the_results": {"notes": ["The remaining notes are on the crystal's structure and ground state.", "Its volume ends 6% larger than in the measured structure from which it began, which is beyond the usual error."]}, "run_times": {"this_property": ["The learned potential PET-OMat, first guess at the structure, which DFT may not use (4 atoms): 11 s on 4 vCPUs (AMD EPYC).", "The learned potential PET-OMat, screening and relaxations of candidate slabs, 4 runs (at most 96 atoms): from 16 s (1 face) to 56 s (7 faces) on 16 vCPUs, summing to 2.0 min.", "r²SCAN relaxation in a fixed cell, 3 runs (spin-polarised, cell with vacuum): from 22 s (12 atoms, 81 k-points, 5 steps) to 43 s (20 atoms, 63 k-points, 4 steps) on 16 vCPUs (AMD EPYC), summing to 93 s.", "r²SCAN single point, 3 runs (spin-polarised, cell with vacuum): from 26 s (16 atoms, 169 k-points) to 55 s (20 atoms, 130 k-points) on 16 vCPUs (AMD EPYC), summing to 1.9 min.", "r²SCAN single point, 3 runs (4 atoms, spin-polarised): from 42 s (3,718 k-points) to 2.3 min (4,030 k-points) on 4 vCPUs (Intel Xeon 6975P-C), summing to 3.9 min.", "Together these used 1.7 vCPU-hours.", "These runs were for 3 cuts of its faces together."]}}